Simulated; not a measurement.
{"formula": "FrCuAlF6", "space_group": "Imma", "property": "electric field gradients and quadrupole couplings", "method": {"name": "r²SCAN", "program": "dft", "known_error": "In our tests on 74 crystals, none a known magnet or with a U, 83 quadrupole couplings lay typically 10% from the measured ones, but small ones can be far off, and in four salts with nearly degenerate d orbitals Fe's Mössbauer splittings were mostly 1.6 to 3 times too large."}, "notes": ["The gradients are for atoms at rest. Vzz is the tensor's principal value of largest size. A coupling is the size of eQVzz/h, for the isotope's tabulated quadrupole moment Q (Stone, IAEA, INDC(NDS)-0833, 2021). A site's number counts its element's sites in the structure's order.", "We haven't compared a gradient at Fr with measurement, so the known error doesn't cover it.", "The gradients are those of the magnetic state, whose order, uneven filling of the orbitals or slight distortion can give a site a gradient or an asymmetry that the structure's symmetry forbids. Where it makes a site's atoms differ, the largest is given. An NQR line leaves out the hyperfine field of that order, which would split it.", "The values leave out spin–orbit coupling.", "The remaining notes are on the crystal's structure and ground state.", "Nearly all the compounds of Fr from which the hull is built are copies of like elements' compounds, so a missing competing phase is likelier than usual.", "r²SCAN can choose the wrong magnetic order, or give one to a crystal that really has none."], "caution": "The crystal's structure or ground state is in some doubt; see the notes after the results.", "values": {"sites": {"Fr": {"Vzz_1e21_V_per_m2": 9.77, "asymmetry": 0.01}, "Cu": {"Vzz_1e21_V_per_m2": 28.7, "asymmetry": 0.01, "Vzz_axis": "towards a neighbouring F", "isotope": "63Cu", "quadrupole_coupling_size_MHz": 153, "highest_NQR_line_MHz": 76.4}, "Al": {"Vzz_1e21_V_per_m2": 1.74, "asymmetry": 0.04, "isotope": "27Al", "quadrupole_coupling_size_MHz": 6.16, "highest_NQR_line_MHz": 1.85}, "F1": {"Vzz_1e21_V_per_m2": 13.5, "asymmetry": 0.33}, "F2": {"Vzz_1e21_V_per_m2": 10.3, "asymmetry": 0.14}, "F3": {"Vzz_1e21_V_per_m2": 8.24, "asymmetry": 0.32}}}, "structure": {"cell": {"a": 7.081, "b": 7.161, "c": 10.328}, "sites": [["Fr", "4e", 0, 0.25, 0.6293], ["Cu", "4c", 0.25, 0.25, 0.25], ["Al", "4a", 0, 0, 0], ["F", "4e", 0, 0.25, 0.3169], ["F", "4e", 0, 0.25, 0.9548], ["F", "16j", 0.1797, 0.041, 0.1187]], "relaxed_in": "r²SCAN", "starting_structure": "a guess, made by putting other elements into another crystal's structure, with its cell estimated from like compounds, by learned potentials and a fit to DFT's volumes"}, "ground_state": {"method": "r²SCAN", "program": "dft", "energy_above_hull_meV_per_atom": 0, "magnetic_order": "antiferromagnetic"}, "notes_on_the_results": {"notes": ["Among the atoms of Cu, Vzz lies along 2 different directions.", "By Löwdin's projections, Cu's d orbitals hold 9.17 electrons, and dxy + dx²−y² − (dxz + dyz)/2 − dz² is +0.79, with z along the axis of Vzz. These counts move charge from anions to cations, so they compare only between sites with like neighbours, and to about 0.03 electron. A positive imbalance makes Vzz more positive, but uneven p orbitals, which aren't counted, often outweigh it.", "The remaining notes are on the crystal's structure and ground state.", "Without a U, the gap in r²SCAN of a compound with moments on an open d shell can be several times too narrow."]}, "run_times": {"this_property": ["r²SCAN single point with electric field gradients (18 atoms, 144 k-points, spin-polarised): 14 s on 16 vCPUs (AMD EPYC).", "r²SCAN single point (18 atoms, 144 k-points, spin-polarised): 30 s on 16 vCPUs (Intel Xeon).", "Together these used 12 vCPU-minutes."]}}